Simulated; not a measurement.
{"formula": "Ti4Ge3Si", "space_group": "P2_1/m", "property": "dilute substitutional solute", "of": {"solute": "Sn"}, "method": {"name": "r²SCAN supercell, relaxed in a fixed cell and corrected for its strain", "program": "dft", "known_error": "In pure non-magnetic metals, plain r²SCAN missed 22 measured heats of solution by 0.13 eV on average and up to 0.5, 32 changes of volume by 0.6 Å³ and up to 3.8, with transition metals' the worst, and 18 bindings with a vacancy by 0.07 eV and up to 0.2, and all three heats at saturation were 0.3 to 0.7 eV too high; no compound was checked."}, "notes": ["One atom of Sn took the place of one of Ge or Si or Ti in a supercell of 96 atoms that repeats every 10.2 Å, and the atoms were relaxed in the fixed cell. Each of eight unlike sites was calculated.", "No site between the atoms was calculated. Each relaxation kept its starting symmetry, so a lower form with less would have been missed. Zero-point motion and the entropy of vibrations are left out.", "An element's sites are numbered in the order in which the structure lists them."], "values": {"replaces": "Ge", "site": ["Ge", "2e", 0.8376, 0.25, 0.5248], "heat_of_solution_from_its_element_eV": 1.27, "chemical_potential_of_the_replaced_atom_for_that_heat_from_its_element_eV": 0.0, "heat_of_solution_at_saturation_eV": 1.27, "change_of_volume_Å3_per_solute_atom": 8.5}, "structure": {"cell": {"a": 5.078, "b": 3.701, "c": 13.306, "beta": 90.22}, "sites": [["Ti", "2e", 0.1244, 0.25, 0.3367], ["Ti", "2e", 0.1334, 0.25, 0.8349], ["Ti", "2e", 0.3629, 0.25, 0.5926], ["Ti", "2e", 0.3672, 0.25, 0.0892], ["Ge", "2e", 0.6518, 0.25, 0.7735], ["Ge", "2e", 0.8376, 0.25, 0.5248], ["Ge", "2e", 0.8414, 0.25, 0.0261], ["Si", "2e", 0.6491, 0.25, 0.2731]], "relaxed_in": "r²SCAN", "starting_structure": "an ordered model of a disordered alloy, made by putting other elements into a structure from the Materials Project or the Crystallography Open Database and relaxing it with the learned potential PET-OMat"}, "ground_state": {"method": "r²SCAN", "program": "dft", "energy_above_hull_meV_per_atom": 32, "magnetic_order": "none"}, "notes_on_the_results": {"notes": ["Its heat of solution on Ge2 is 1.27 eV, counted from grey Sn (space group Fd-3m). That is for the growth of the host that favours the solute most, with a chemical potential, counted from the element at 0 K, of 0.00 eV for Ge, in equilibrium with solid Ti₅Ge₄ from the Materials Project and solid TiSi from the Materials Project. It would be 1.31 eV on Ge3, 1.39 eV on Si, 1.47 eV on Ge1, 3.32 eV on Ti1, 3.47 eV on Ti2, 3.53 eV on Ti3 and 3.55 eV on Ti4, in the growth that favours each. None of the compounds of Sn that were calculated would form first in that growth, so the heat at saturation is the same. The higher that is, the less dissolves. The host lies 32 meV per atom above its competing phases, which set the chemical potentials. Its own atoms' are on average that much higher, and one element's may be several times that, which would shift the heats. r²SCAN puts grey tin about 0.1 eV too low beside the metal, which raises a heat that is counted from it.", "Relaxing moves the nearest atoms: 2 Ge by 0.05 Å outwards on average; 7 Ti by 0.03 to 0.14 Å outwards. By the cell's stress and the host's bulk modulus, each atom of Sn would swell the crystal by 8.5 Å³, or 55% of a mean atom's volume. For the fixed cell's strain, 0.01 eV has been taken off its energy there. No moment was put on the solute."]}, "run_times": {"this_property": ["Choice of a supercell: 3 s on 16 vCPUs (AMD EPYC).", "r²SCAN single point, 19 runs: from 23 s (16 atoms, 576 k-points) to 7.9 min (96 atoms, 96 k-points) on 16 vCPUs (AMD EPYC), summing to 75 min.", "r²SCAN relaxation in a fixed cell, 16 runs (96 atoms, 12 k-points): from 95 s (5 steps) to 3.6 min (6 steps) on 16 vCPUs (AMD EPYC), summing to 35 min.", "Together these used 29 vCPU-hours.", "Its runs, timed or not, include those on the perfect crystal, but not any shared ones behind its elements' energies and its competing phases."]}}